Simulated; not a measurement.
{"formula": "LiSrIrH6", "space_group": "F-43m", "property": "relaxed structure and formation energy", "method": {"name": "r²SCAN", "program": "dft", "known_error": "On compounds other than oxides and halides in our tests, it missed measured formation enthalpies by 0.06 eV per atom and volumes by 1.6% on average. Its competing phases and elements may have used any of our builds. Put on one zero, their energies agreed within 0.13 meV per atom in nine of ten, but about one magnetic run in fifty ended in another state."}, "notes": ["A learned potential took the relaxation's first steps, and DFT finished it. No distortion of lower symmetry was looked for, except any that an order of spins or orbitals brings, so the crystal may be unstable against one.", "The values with spin–orbit coupling rest on a further run, with no atom moved. All the others leave it out.", "The hull is built from a list of measured and predicted phases of these elements, in the same method. Most of those were relaxed by a learned potential and then loosely by DFT, which in a few left the potential's cell as it was.", "In our tests the cohesive energies of 22 transition metals missed by 0.4 eV per atom on average, and a compound carries its elements' errors in proportion.", "The formation energy leaves out zero-point energy, which matters with so much hydrogen.", "The formation energy is relative to bcc Li, fcc Sr (ferromagnetic in r²SCAN, unlike the real metal; the moments lower that metal by about 8 meV per Sr atom), fcc Ir and H₂ molecules.", "Our list of phases has no other structure of this formula, so none was compared.", "The gap in r²SCAN is typically 20 to 30% too narrow, by our tests.", "With spin–orbit coupling a gap in r²SCAN is usually too narrow, so it needn't be nearer the real one than the gap without."], "structure": {"cell": {"a": 7.313}, "sites": [["Li", "4a", 0, 0, 0], ["Sr", "4b", 0.5, 0.5, 0.5], ["Ir", "4c", 0.25, 0.25, 0.25], ["H", "24g", 0.0219, 0.25, 0.25]], "relaxed_in": "r²SCAN", "before_relaxation": {"source": "a calculated one, made by putting other elements into a structure from the Materials Project or the Crystallography Open Database and relaxing it with the learned potential PET-OMat", "space_group": "F-43m", "cell": {"a": 7.345}, "sites": [["Li", "4a", 0, 0, 0], ["Sr", "4b", 0.5, 0.5, 0.5], ["Ir", "4c", 0.25, 0.25, 0.25], ["H", "24g", 0.0211, 0.25, 0.25]]}}, "values": {"formation_energy_eV_per_atom": -0.63, "energy_above_hull_meV_per_atom": 0, "cohesive_energy_eV_per_atom": 3.35, "band_gap_eV": 3.79, "gap_is_direct": true, "least_direct_gap_eV": 3.79, "density_g_per_cm3": 4.97, "volume_Å3_per_atom": 10.87, "magnetic_order": "none", "formation_energy_with_spin_orbit_eV_per_atom": -0.628, "band_gap_with_spin_orbit_eV": 3.49, "least_direct_gap_with_spin_orbit_eV": 3.52, "dimensions_of_bonding": 3, "is_polar": false, "nearest_neighbours_Å": {"Ir–H": 1.67, "Li–H": 2.59, "Sr–H": 2.59}, "neighbours": {"Li": "12 H at 2.59 Å [LiH₁₂ cuboctahedron]", "Sr": "12 H at 2.59 Å [SrH₁₂ cuboctahedron]", "Ir": "6 H at 1.67 Å [IrH₆ octahedron]", "H": "1 Ir at 1.67 Å, 2 Li at 2.59 Å and 2 Sr at 2.59 Å"}, "shortest_distances_of_other_pairs_Å": {"Li–Ir": 3.17, "Sr–Ir": 3.17, "Li–Sr": 3.66}, "lowest_mixture_of_other_formulas": [{"formula": "Sr3Ir2H12", "space_group": "P-3m1", "share_of_atoms": 0.63, "formation_energy_eV_per_atom": -0.68, "structure_is_by_analogy": true}, {"formula": "Li3IrH6", "space_group": "Pnma", "share_of_atoms": 0.37, "formation_energy_eV_per_atom": -0.531, "structure_is_from": "the Materials Project"}], "energy_above_that_mixture_meV_per_atom": -5}, "notes_on_the_results": {"notes": ["Through its 12 H, Li shares faces with 6 Sr and 4 Ir, and corners with 12 Li. Through its 12 H, Sr shares faces with 6 Li and 4 Ir, and corners with 12 Sr. Through its 6 H, Ir shares faces with 4 Li and 4 Sr.", "No moments survive from a start with parallel spins.", "The band gap is direct, at X. The valence bands are as high at W, to within 0.01 eV."]}, "run_times": {"relaxation_and_ground_state": ["The learned potential PET-MAD, first guess at the structure, which DFT may not use (9 atoms): 17 s on 4 vCPUs (AMD EPYC).", "r²SCAN single point, 3 runs (9 atoms): from 3 s (4×4×4 k-mesh) to 5 s (5×5×5 k-mesh, spin-polarised) on 4 vCPUs (Intel Xeon), summing to 12 s.", "r²SCAN relaxation (9 atoms, 5×5×5 k-mesh, 5 steps): 5 s on 4 vCPUs (Intel Xeon).", "r²SCAN single point with band energies, 2 runs (9 atoms, 5×5×5 k-mesh): 3 s (bands at 6 k-points) and 5 s (bands at 31 k-points) on 4 vCPUs (Intel Xeon).", "r²SCAN+SOC single point with band energies (9 atoms, 4×4×4 k-mesh, bands at 7 k-points): 5 s on 4 vCPUs (Intel Xeon).", "r²SCAN+SOC single point with band energies (9 atoms, 4×4×4 k-mesh, with a search for the band edges over many further k-points): 4 s on 16 vCPUs (AMD EPYC).", "Together these used 4.2 vCPU-minutes."]}}